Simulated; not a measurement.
{"material": "amorphous Al₀.₉Si₀.₁O₀.₉₄N₀.₄ on GaN", "family": "amorphous insulators on GaN and silicon carbide", "design": {"channel": "GaN", "host": "Al", "guest": "Si", "share": 0.1, "nitrogen": 0.3}, "what": "one periodic stack of amorphous Al₀.₉Si₀.₁O₀.₉₄N₀.₄ and GaN(0001), with two interfaces", "formula": "Al52Ga120H18N146O60Si6", "method": "Quenched from the melt with the learned potential PET-MAD, and partly relaxed in r²SCAN with the channel's inner planes held. The barriers use this stack's line-up, HSE06 edges for the channel, and dielectric-dependent PBE0 edges for the vibrating glass. The channel is two mirrored halves, whose backs are capped with hydrogen and face each other across a gap.", "check_against_measurements": {"summary": "Barriers for holes were compared with 18 photoemission values from three groups, mostly of simple oxides on GaN. A change of insulator within one group's values was 0.63 eV off, against 1.03 eV for predicting no change, but among the metal oxides alone it was hardly better than predicting no change. Barriers for electrons failed the same check (1.6 eV off, no better than no change), and oxynitrides, the interface's own dipole and the other properties are unchecked.", "properties": {"barrier for holes": {"bar": "missed, with an error in a change of 0.63 eV, where 0.5 was allowed and predicting no change gives 1.03", "least_change_taken_as_resolved": "0.65 eV"}}, "failed": {"barrier for electrons": "an error in a change of 1.63 eV, against a bar of 0.50 and 1.60 for predicting no change"}}, "known_limit": "Against 12 measured cases on GaN and SiC, ten of this method's conduction edges were within about 0.8 eV, as often high as low. MgO's was about 3 eV too low, and that of an oxide of Al and Ti 1.5 eV too high. So a change in the barrier for electrons between insulators was no better than predicting none.", "caveats": ["By our own rule, a cell is partly crystallised if its cations' strongest Bragg peak is over half a perfect crystal's. Glassy ones have 0.15 to 0.4 of it, and some lie between.", "The hybrid's gaps of these glasses can miss those of real films by about 2 eV either way. Silica's is 9.9 eV against a measured 8.9 (Afanas'ev and Stesmans, 2000), and MgO's barriers on GaN are 2.3 eV for holes and 0.1 for electrons, against a measured 1.2 and 2.8 (Supardan and colleagues, 2019)."], "against_photoemission": "This very pair wasn't compared. In the check's Al₂O₃ on GaN, the insulator's conduction edge over the channel's valence edge is 0.13 eV above the median of 3 series of measurements (whose values span 0.8 eV), and the barrier for holes is within 0.1 eV of the median of 2 series of measurements (whose values span 0.8 eV). Nitrogen moves the valence edge, and this design may miss by another amount.", "quench_ps": 13.8, "partly_crystallised": false, "strongest_bragg_peak_of_the_cations": 0.362, "barriers_ev": {"electrons": 2.213, "holes": 0.244}, "r2scan_gap_at_one_k_point_ev": 1.373, "largest_force_left_ev_angstrom": 0.046, "structure_from_learned_potential": {"lattice_angstrom": [[9.567, 5.524, 0.0], [-9.567, 5.524, 0.0], [0.0, 0.0, 45.654]], "sites_fractional": [["Ga", 0.0021, 0.5029, 0.617], ["Ga", 0.173, 0.8359, 0.6137], ["Ga", 0.0051, 0.0034, 0.6115], ["Ga", 0.163, 0.3464, 0.6194], ["Ga", 0.3407, 0.6714, 0.6181], ["Ga", 0.3347, 0.1722, 0.6142], ["Ga", 0.511, 0.5051, 0.6126], ["Ga", 0.667, 0.8346, 0.6137], ["Ga", 0.4986, 0.0042, 0.6122], ["Ga", 0.6722, 0.3349, 0.6146], ["Ga", 0.8363, 0.6706, 0.61], ["Ga", 0.8332, 0.1621, 0.6124], ["N", 0.1697, 0.6659, 0.6017], ["N", 0.3323, 0.0045, 0.5994], ["N", 0.1692, 0.1786, 0.6011], ["N", 0.3402, 0.5031, 0.6032], ["N", 0.5015, 0.8381, 0.6], ["N", 0.506, 0.3349, 0.6007], ["N", 0.6706, 0.6698, 0.5981], ["N", 0.8358, 0.9975, 0.5994], ["N", 0.6692, 0.1693, 0.5996], ["N", 0.8367, 0.5019, 0.601], ["N", 0.0058, 0.8353, 0.5991], ["N", 0.998, 0.3364, 0.6019], ["Ga", 0.1673, 0.666, 0.5585], ["Ga", 0.3329, 0.0004, 0.557], ["Ga", 0.1677, 0.1695, 0.5582], ["Ga", 0.3335, 0.5003, 0.5589], ["Ga", 0.4996, 0.8332, 0.5577], ["Ga", 0.5009, 0.3331, 0.5576], ["Ga", 0.6666, 0.6672, 0.5562], ["Ga", 0.8332, 0.999, 0.5569], ["Ga", 0.6668, 0.167, 0.5571], ["Ga", 0.8342, 0.4993, 0.5576], ["Ga", 0.0016, 0.834, 0.5566], ["Ga", 0.0009, 0.3343, 0.5583], ["N", 0.0, 0.5, 0.5437], ["N", 0.1667, 0.8333, 0.5437], ["N", 0.0, 0.0, 0.5437], ["N", 0.1667, 0.3333, 0.5437], ["N", 0.3333, 0.6667, 0.5437], ["N", 0.3333, 0.1667, 0.5437], ["N", 0.5, 0.5, 0.5437], ["N", 0.6667, 0.8333, 0.5437], ["N", 0.5, 0.0, 0.5437], ["N", 0.6667, 0.3333, 0.5437], ["N", 0.8333, 0.6667, 0.5437], ["N", 0.8333, 0.1667, 0.5437], ["Ga", 0.0, 0.5, 0.5008], ["Ga", 0.1667, 0.8333, 0.5008], ["Ga", 0.0, 0.0, 0.5008], ["Ga", 0.1667, 0.3333, 0.5008], ["Ga", 0.3333, 0.6667, 0.5008], ["Ga", 0.3333, 0.1667, 0.5008], ["Ga", 0.5, 0.5, 0.5008], ["Ga", 0.6667, 0.8333, 0.5008], ["Ga", 0.5, 0.0, 0.5008], ["Ga", 0.6667, 0.3333, 0.5008], ["Ga", 0.8333, 0.6667, 0.5008], ["Ga", 0.8333, 0.1667, 0.5008], ["N", 0.1667, 0.6667, 0.4868], ["N", 0.3333, 1.0, 0.4868], ["N", 0.1667, 0.1667, 0.4868], ["N", 0.3333, 0.5, 0.4868], ["N", 0.5, 0.8333, 0.4868], ["N", 0.5, 0.3333, 0.4868], ["N", 0.6667, 0.6667, 0.4868], ["N", 0.8333, 1.0, 0.4868], ["N", 0.6667, 0.1667, 0.4868], ["N", 0.8333, 0.5, 0.4868], ["N", 0.0, 0.8333, 0.4868], ["N", 1.0, 0.3333, 0.4868], ["Ga", 0.1667, 0.6667, 0.4439], ["Ga", 0.3333, 1.0, 0.4439], ["Ga", 0.1667, 0.1667, 0.4439], ["Ga", 0.3333, 0.5, 0.4439], ["Ga", 0.5, 0.8333, 0.4439], ["Ga", 0.5, 0.3333, 0.4439], ["Ga", 0.6667, 0.6667, 0.4439], ["Ga", 0.8333, 1.0, 0.4439], ["Ga", 0.6667, 0.1667, 0.4439], ["Ga", 0.8333, 0.5, 0.4439], ["Ga", 0.0, 0.8333, 0.4439], ["Ga", 1.0, 0.3333, 0.4439], ["N", 0.0, 0.5, 0.4299], ["N", 0.1667, 0.8333, 0.4299], ["N", 0.0, 0.0, 0.4299], ["N", 0.1667, 0.3333, 0.4299], ["N", 0.3333, 0.6667, 0.4299], ["N", 0.3333, 0.1667, 0.4299], ["N", 0.5, 0.5, 0.4299], ["N", 0.6667, 0.8333, 0.4299], ["N", 0.5, 0.0, 0.4299], ["N", 0.6667, 0.3333, 0.4299], ["N", 0.8333, 0.6667, 0.4299], ["N", 0.8333, 0.1667, 0.4299], ["Ga", 0.0, 0.5, 0.387], ["Ga", 0.1667, 0.8333, 0.387], ["Ga", 0.0, 0.0, 0.387], ["Ga", 0.1667, 0.3333, 0.387], ["Ga", 0.3333, 0.6667, 0.387], ["Ga", 0.3333, 0.1667, 0.387], ["Ga", 0.5, 0.5, 0.387], ["Ga", 0.6667, 0.8333, 0.387], ["Ga", 0.5, 0.0, 0.387], ["Ga", 0.6667, 0.3333, 0.387], ["Ga", 0.8333, 0.6667, 0.387], ["Ga", 0.8333, 0.1667, 0.387], ["N", 0.1667, 0.6667, 0.373], ["N", 0.3333, 1.0, 0.373], ["N", 0.1667, 0.1667, 0.373], ["N", 0.3333, 0.5, 0.373], ["N", 0.5, 0.8333, 0.373], ["N", 0.5, 0.3333, 0.373], ["N", 0.6667, 0.6667, 0.373], ["N", 0.8333, 1.0, 0.373], ["N", 0.6667, 0.1667, 0.373], ["N", 0.8333, 0.5, 0.373], ["N", 0.0, 0.8333, 0.373], ["N", 1.0, 0.3333, 0.373], ["H", 0.3333, 1.0, 0.3507], ["H", 0.1667, 0.1667, 0.3507], ["H", 0.3333, 0.5, 0.3507], ["H", 0.5, 0.8333, 0.3507], ["H", 0.6667, 0.6667, 0.3507], ["H", 0.6667, 0.1667, 0.3507], ["H", 0.8333, 0.5, 0.3507], ["H", 0.0, 0.8333, 0.3507], ["H", 1.0, 0.3333, 0.3507], ["Ga", 0.0019, 0.4947, 0.0035], ["Ga", 0.1498, 0.8214, 0.9953], ["Ga", 0.0041, 0.9992, 0.9997], ["Ga", 0.1646, 0.3263, 0.001], ["Ga", 0.3301, 0.6642, 0.9999], ["Ga", 0.3313, 0.1649, 0.0019], ["Ga", 0.4961, 0.4993, 0.0022], ["Ga", 0.6634, 0.8342, 0.9968], ["Ga", 0.4951, 0.998, 0.9941], ["Ga", 0.6674, 0.3344, 0.0036], ["Ga", 0.8296, 0.6728, 0.0004], ["Ga", 0.8291, 0.1625, 0.0008], ["N", 0.1657, 0.6655, 0.0142], ["N", 0.3261, 0.9912, 0.0105], ["N", 0.1663, 0.1639, 0.0158], ["N", 0.3297, 0.4982, 0.0148], ["N", 0.4978, 0.8347, 0.0123], ["N", 0.4989, 0.3333, 0.0155], ["N", 0.6617, 0.6683, 0.0136], ["N", 0.8329, 0.9951, 0.0132], ["N", 0.659, 0.1619, 0.0135], ["N", 0.8368, 0.5049, 0.014], ["N", 0.9959, 0.8311, 0.0146], ["N", 0.9974, 0.327, 0.0155], ["Ga", 0.1675, 0.6679, 0.0568], ["Ga", 0.3326, 0.9972, 0.0551], ["Ga", 0.1662, 0.1661, 0.0577], ["Ga", 0.3325, 0.5001, 0.0573], ["Ga", 0.5005, 0.8345, 0.0556], ["Ga", 0.4993, 0.3333, 0.0579], ["Ga", 0.6664, 0.6681, 0.0567], ["Ga", 0.8335, 0.9985, 0.0562], ["Ga", 0.6648, 0.1644, 0.0566], ["Ga", 0.8344, 0.5017, 0.0573], ["Ga", 0.0006, 0.8335, 0.0567], ["Ga", 0.9997, 0.3319, 0.0577], ["N", 0.0, 0.5, 0.0709], ["N", 0.1667, 0.8333, 0.0709], ["N", 0.0, 0.0, 0.0709], ["N", 0.1667, 0.3333, 0.0709], ["N", 0.3333, 0.6667, 0.0709], ["N", 0.3333, 0.1667, 0.0709], ["N", 0.5, 0.5, 0.0709], ["N", 0.6667, 0.8333, 0.0709], ["N", 0.5, 0.0, 0.0709], ["N", 0.6667, 0.3333, 0.0709], ["N", 0.8333, 0.6667, 0.0709], ["N", 0.8333, 0.1667, 0.0709], ["Ga", 0.0, 0.5, 0.1138], ["Ga", 0.1667, 0.8333, 0.1138], ["Ga", 0.0, 0.0, 0.1138], ["Ga", 0.1667, 0.3333, 0.1138], ["Ga", 0.3333, 0.6667, 0.1138], ["Ga", 0.3333, 0.1667, 0.1138], ["Ga", 0.5, 0.5, 0.1138], ["Ga", 0.6667, 0.8333, 0.1138], ["Ga", 0.5, 0.0, 0.1138], ["Ga", 0.6667, 0.3333, 0.1138], ["Ga", 0.8333, 0.6667, 0.1138], ["Ga", 0.8333, 0.1667, 0.1138], ["N", 0.1667, 0.6667, 0.1278], ["N", 0.3333, 1.0, 0.1278], ["N", 0.1667, 0.1667, 0.1278], ["N", 0.3333, 0.5, 0.1278], ["N", 0.5, 0.8333, 0.1278], ["N", 0.5, 0.3333, 0.1278], ["N", 0.6667, 0.6667, 0.1278], ["N", 0.8333, 1.0, 0.1278], ["N", 0.6667, 0.1667, 0.1278], ["N", 0.8333, 0.5, 0.1278], ["N", 0.0, 0.8333, 0.1278], ["N", 1.0, 0.3333, 0.1278], ["Ga", 0.1667, 0.6667, 0.1707], ["Ga", 0.3333, 1.0, 0.1707], ["Ga", 0.1667, 0.1667, 0.1707], ["Ga", 0.3333, 0.5, 0.1707], ["Ga", 0.5, 0.8333, 0.1707], ["Ga", 0.5, 0.3333, 0.1707], ["Ga", 0.6667, 0.6667, 0.1707], ["Ga", 0.8333, 1.0, 0.1707], ["Ga", 0.6667, 0.1667, 0.1707], ["Ga", 0.8333, 0.5, 0.1707], ["Ga", 0.0, 0.8333, 0.1707], ["Ga", 1.0, 0.3333, 0.1707], ["N", 0.0, 0.5, 0.1847], ["N", 0.1667, 0.8333, 0.1847], ["N", 0.0, 0.0, 0.1847], ["N", 0.1667, 0.3333, 0.1847], ["N", 0.3333, 0.6667, 0.1847], ["N", 0.3333, 0.1667, 0.1847], ["N", 0.5, 0.5, 0.1847], ["N", 0.6667, 0.8333, 0.1847], ["N", 0.5, 0.0, 0.1847], ["N", 0.6667, 0.3333, 0.1847], ["N", 0.8333, 0.6667, 0.1847], ["N", 0.8333, 0.1667, 0.1847], ["Ga", 0.0, 0.5, 0.2276], ["Ga", 0.1667, 0.8333, 0.2276], ["Ga", 0.0, 0.0, 0.2276], ["Ga", 0.1667, 0.3333, 0.2276], ["Ga", 0.3333, 0.6667, 0.2276], ["Ga", 0.3333, 0.1667, 0.2276], ["Ga", 0.5, 0.5, 0.2276], ["Ga", 0.6667, 0.8333, 0.2276], ["Ga", 0.5, 0.0, 0.2276], ["Ga", 0.6667, 0.3333, 0.2276], ["Ga", 0.8333, 0.6667, 0.2276], ["Ga", 0.8333, 0.1667, 0.2276], ["N", 0.1667, 0.6667, 0.2416], ["N", 0.3333, 1.0, 0.2416], ["N", 0.1667, 0.1667, 0.2416], ["N", 0.3333, 0.5, 0.2416], ["N", 0.5, 0.8333, 0.2416], ["N", 0.5, 0.3333, 0.2416], ["N", 0.6667, 0.6667, 0.2416], ["N", 0.8333, 1.0, 0.2416], ["N", 0.6667, 0.1667, 0.2416], ["N", 0.8333, 0.5, 0.2416], ["N", 0.0, 0.8333, 0.2416], ["N", 1.0, 0.3333, 0.2416], ["H", 0.3333, 1.0, 0.2639], ["H", 0.1667, 0.1667, 0.2639], ["H", 0.3333, 0.5, 0.2639], ["H", 0.5, 0.8333, 0.2639], ["H", 0.6667, 0.6667, 0.2639], ["H", 0.6667, 0.1667, 0.2639], ["H", 0.8333, 0.5, 0.2639], ["H", 0.0, 0.8333, 0.2639], ["H", 1.0, 0.3333, 0.2639], ["O", 0.9615, 0.7923, 0.8152], ["Al", 0.5292, 0.826, 0.6764], ["Al", 0.3095, 0.9402, 0.855], ["Al", 0.9274, 0.1825, 0.6842], ["O", 0.3591, 0.2112, 0.9619], ["O", 0.2995, 0.9831, 0.7087], ["Si", 0.6938, 0.023, 0.9435], ["Al", 0.0321, 0.7768, 0.852], ["Al", 0.4574, 0.3546, 0.674], ["O", 0.1804, 0.1349, 0.7066], ["O", 0.1615, 0.9677, 0.8564], ["O", 0.6975, 0.6024, 0.8034], ["O", 0.8387, 0.7023, 0.6519], ["Si", 0.7927, 0.7539, 0.8173], ["Al", 0.0624, 0.8735, 0.9305], ["Al", 0.344, 0.4136, 0.8344], ["Al", 0.6502, 0.344, 0.7303], ["O", 0.52, 0.2738, 0.9157], ["N", 0.6546, 0.8454, 0.9536], ["Al", 0.3628, 0.6023, 0.8828], ["Al", 0.9984, 0.303, 0.9462], ["O", 0.2016, 0.6081, 0.7026], ["Al", 0.8077, 0.0399, 0.7771], ["N", 0.822, 0.9166, 0.8028], ["O", 0.4782, 0.7271, 0.7094], ["O", 0.2231, 0.272, 0.8563], ["N", 0.0858, 0.7508, 0.9567], ["O", 0.677, 0.3853, 0.9642], ["Al", 0.511, 0.5878, 0.7161], ["Al", 0.8134, 0.3943, 0.8413], ["N", 0.9436, 0.5691, 0.8569], ["Al", 0.6119, 0.4214, 0.8029], ["Al", 0.3343, 0.0104, 0.6699], ["Al", 0.5252, 0.9239, 0.8135], ["N", 0.9884, 0.2808, 0.9056], ["Al", 0.4668, 0.7934, 0.9388], ["Al", 0.3301, 0.9791, 0.749], ["N", 0.3338, 0.1794, 0.6562], ["N", 0.2416, 0.265, 0.7574], ["O", 0.6431, 0.0496, 0.7863], ["N", 0.1637, 0.3149, 0.9595], ["O", 0.1226, 0.5775, 0.8028], ["O", 0.6309, 0.1734, 0.7393], ["O", 0.4068, 0.7493, 0.8082], ["Al", 0.1966, 0.4382, 0.6875], ["N", 0.2462, 0.4444, 0.8063], ["O", 0.1273, 0.1628, 0.9075], ["Al", 0.4212, 0.0737, 0.9184], ["O", 0.9727, 0.5311, 0.6598], ["O", 0.8272, 0.275, 0.6917], ["O", 0.4858, 0.4793, 0.746], ["Al", 0.9926, 0.9201, 0.7816], ["Al", 0.7874, 0.9491, 0.8429], ["Al", 0.0522, 0.3749, 0.8021], ["Al", 0.3315, 0.6979, 0.7305], ["N", 0.6971, 0.6861, 0.7034], ["N", 0.3104, 0.5811, 0.759], ["Al", 0.8159, 0.2484, 0.9006], ["O", 0.6515, 0.3762, 0.7676], ["Si", 0.2829, 0.6091, 0.7938], ["Al", 0.6079, 0.1979, 0.7805], ["N", 0.4582, 0.0329, 0.8812], ["Al", 0.0094, 0.8266, 0.6649], ["N", 0.8288, 0.1624, 0.9599], ["Al", 0.8472, 0.5241, 0.9509], ["N", 0.6368, 0.7854, 0.653], ["O", 0.201, 0.5058, 0.8638], ["O", 0.6533, 0.6106, 0.9085], ["O", 0.0343, 0.9878, 0.6518], ["O", 0.1274, 0.0825, 0.8071], ["O", 0.7196, 0.2747, 0.8727], ["Al", 0.7452, 0.7533, 0.9327], ["O", 0.993, 0.4685, 0.9609], ["O", 0.3731, 0.766, 0.6557], ["N", 0.7299, 0.0507, 0.9065], ["O", 0.5966, 0.9944, 0.6939], ["O", 0.9609, 0.0375, 0.7535], ["O", 0.4581, 0.5542, 0.8576], ["Al", 0.5164, 0.3551, 0.9491], ["O", 0.498, 0.0567, 0.6518], ["N", 0.8302, 0.4631, 0.9131], ["O", 0.9008, 0.9018, 0.9184], ["O", 0.0058, 0.757, 0.8959], ["Al", 0.116, 0.0936, 0.846], ["O", 0.4967, 0.2987, 0.7082], ["O", 0.4281, 0.0067, 0.8247], ["O", 0.706, 0.9433, 0.745], ["Al", 0.6335, 0.6115, 0.87], ["O", 0.2419, 0.0145, 0.924], ["Al", 0.1473, 0.6344, 0.9449], ["O", 0.4185, 0.1259, 0.7728], ["Al", 0.193, 0.1507, 0.9423], ["O", 0.9966, 0.8153, 0.703], ["Al", 0.1593, 0.145, 0.6689], ["Al", 0.8249, 0.9035, 0.7273], ["Al", 0.1599, 0.3312, 0.8883], ["Al", 0.1318, 0.9679, 0.7209], ["O", 0.8861, 0.0206, 0.6979], ["Al", 0.3178, 0.4786, 0.9469], ["Al", 0.0645, 0.2212, 0.746], ["O", 0.6442, 0.461, 0.8606], ["Si", 0.6873, 0.6777, 0.6665], ["Al", 0.1874, 0.6679, 0.6673], ["N", 0.754, 0.7721, 0.8521], ["N", 0.8014, 0.4908, 0.7103], ["Si", 0.972, 0.5922, 0.8943], ["O", 0.6994, 0.3286, 0.6567], ["N", 0.5151, 0.9917, 0.9495], ["O", 0.0961, 0.2589, 0.6596], ["N", 0.1749, 0.833, 0.6562], ["Al", 0.3483, 0.3105, 0.7245], ["O", 0.9532, 0.3632, 0.8322], ["O", 0.8014, 0.1247, 0.6515], ["Al", 0.839, 0.6684, 0.7213], ["O", 0.1885, 0.5125, 0.6506], ["Al", 0.3526, 0.4392, 0.7736], ["O", 0.1926, 0.7615, 0.8491], ["O", 0.9502, 0.0595, 0.8616], ["N", 0.3616, 0.4331, 0.6938], ["O", 0.0683, 0.0017, 0.9621], ["N", 0.1594, 0.9572, 0.7597], ["O", 0.4768, 0.4873, 0.9601], ["Al", 0.9362, 0.0691, 0.9018], ["Al", 0.6694, 0.1458, 0.6694], ["N", 0.6438, 0.9898, 0.8458], ["O", 0.958, 0.2391, 0.7759], ["Al", 0.6631, 0.394, 0.8932], ["Si", 0.8376, 0.4242, 0.6808], ["O", 0.1107, 0.5978, 0.908], ["O", 0.0627, 0.305, 0.712], ["O", 0.3094, 0.4604, 0.9087], ["O", 0.4309, 0.3712, 0.8052], ["Al", 0.2605, 0.1367, 0.7803], ["Al", 0.1064, 0.571, 0.8438], ["Al", 0.5823, 0.1347, 0.8475], ["N", 0.6543, 0.2845, 0.8184], ["Al", 0.5923, 0.9988, 0.733], ["O", 0.8627, 0.7842, 0.7507], ["O", 0.8057, 0.6642, 0.9587], ["N", 0.4625, 0.7691, 0.8996], ["Al", 0.5665, 0.9401, 0.8835], ["N", 0.3145, 0.6435, 0.9574], ["O", 0.4102, 0.8777, 0.7441], ["O", 0.5775, 0.5092, 0.6532]]}, "structure_after_r2scan": {"lattice_angstrom": [[9.567, 5.524, 0.0], [-9.567, 5.524, 0.0], [0.0, 0.0, 45.654]], "sites_fractional": [["Ga", 0.001, 0.5006, 0.6172], ["Ga", 0.1728, 0.8336, 0.614], ["Ga", 0.0056, 0.0018, 0.6121], ["Ga", 0.1616, 0.3453, 0.6202], ["Ga", 0.3417, 0.6703, 0.618], ["Ga", 0.3342, 0.1706, 0.6145], ["Ga", 0.5106, 0.503, 0.6129], ["Ga", 0.6669, 0.8324, 0.6142], ["Ga", 0.4986, 0.0033, 0.6125], ["Ga", 0.6721, 0.3334, 0.615], ["Ga", 0.8355, 0.669, 0.6103], ["Ga", 0.8325, 0.1601, 0.6128], ["N", 0.1695, 0.6635, 0.6017], ["N", 0.3322, 0.0029, 0.5995], ["N", 0.1688, 0.177, 0.6012], ["N", 0.3397, 0.5013, 0.6032], ["N", 0.5024, 0.8378, 0.6001], ["N", 0.5059, 0.3334, 0.6007], ["N", 0.67, 0.6678, 0.5982], ["N", 0.8362, 0.9959, 0.5997], ["N", 0.669, 0.1682, 0.5997], ["N", 0.8362, 0.5006, 0.601], ["N", 0.0055, 0.8335, 0.5992], ["N", 0.9973, 0.3345, 0.602], ["Ga", 0.1672, 0.6658, 0.5586], ["Ga", 0.3329, 0.0004, 0.5573], ["Ga", 0.1675, 0.1695, 0.5585], ["Ga", 0.3333, 0.4999, 0.5591], ["Ga", 0.4999, 0.8335, 0.5578], ["Ga", 0.5009, 0.3329, 0.5578], ["Ga", 0.6666, 0.6671, 0.5564], ["Ga", 0.8333, 0.9988, 0.5573], ["Ga", 0.6667, 0.1669, 0.5573], ["Ga", 0.834, 0.4992, 0.5578], ["Ga", 0.0015, 0.8339, 0.5569], ["Ga", 0.0008, 0.3341, 0.5586], ["N", 0.0, 0.5, 0.5437], ["N", 0.1667, 0.8333, 0.5437], ["N", 0.0, 0.0, 0.5437], ["N", 0.1667, 0.3333, 0.5437], ["N", 0.3333, 0.6667, 0.5437], ["N", 0.3333, 0.1667, 0.5437], ["N", 0.5, 0.5, 0.5437], ["N", 0.6667, 0.8333, 0.5437], ["N", 0.5, 0.0, 0.5437], ["N", 0.6667, 0.3333, 0.5437], ["N", 0.8333, 0.6667, 0.5437], ["N", 0.8333, 0.1667, 0.5437], ["Ga", 0.0, 0.5, 0.5008], ["Ga", 0.1667, 0.8333, 0.5008], ["Ga", 0.0, 0.0, 0.5008], ["Ga", 0.1667, 0.3333, 0.5008], ["Ga", 0.3333, 0.6667, 0.5008], ["Ga", 0.3333, 0.1667, 0.5008], ["Ga", 0.5, 0.5, 0.5008], ["Ga", 0.6667, 0.8333, 0.5008], ["Ga", 0.5, 0.0, 0.5008], ["Ga", 0.6667, 0.3333, 0.5008], ["Ga", 0.8333, 0.6667, 0.5008], ["Ga", 0.8333, 0.1667, 0.5008], ["N", 0.1667, 0.6667, 0.4868], ["N", 0.3333, 1.0, 0.4868], ["N", 0.1667, 0.1667, 0.4868], ["N", 0.3333, 0.5, 0.4868], ["N", 0.5, 0.8333, 0.4868], ["N", 0.5, 0.3333, 0.4868], ["N", 0.6667, 0.6667, 0.4868], ["N", 0.8333, 1.0, 0.4868], ["N", 0.6667, 0.1667, 0.4868], ["N", 0.8333, 0.5, 0.4868], ["N", 0.0, 0.8333, 0.4868], ["N", 1.0, 0.3333, 0.4868], ["Ga", 0.1667, 0.6667, 0.4439], ["Ga", 0.3333, 1.0, 0.4439], ["Ga", 0.1667, 0.1667, 0.4439], ["Ga", 0.3333, 0.5, 0.4439], ["Ga", 0.5, 0.8333, 0.4439], ["Ga", 0.5, 0.3333, 0.4439], ["Ga", 0.6667, 0.6667, 0.4439], ["Ga", 0.8333, 1.0, 0.4439], ["Ga", 0.6667, 0.1667, 0.4439], ["Ga", 0.8333, 0.5, 0.4439], ["Ga", 0.0, 0.8333, 0.4439], ["Ga", 1.0, 0.3333, 0.4439], ["N", 0.0, 0.5, 0.4299], ["N", 0.1667, 0.8333, 0.4299], ["N", 0.0, 0.0, 0.4299], ["N", 0.1667, 0.3333, 0.4299], ["N", 0.3333, 0.6667, 0.4299], ["N", 0.3333, 0.1667, 0.4299], ["N", 0.5, 0.5, 0.4299], ["N", 0.6667, 0.8333, 0.4299], ["N", 0.5, 0.0, 0.4299], ["N", 0.6667, 0.3333, 0.4299], ["N", 0.8333, 0.6667, 0.4299], ["N", 0.8333, 0.1667, 0.4299], ["Ga", 0.0, 0.5, 0.387], ["Ga", 0.1667, 0.8333, 0.387], ["Ga", 0.0, 0.0, 0.387], ["Ga", 0.1667, 0.3333, 0.387], ["Ga", 0.3333, 0.6667, 0.387], ["Ga", 0.3333, 0.1667, 0.387], ["Ga", 0.5, 0.5, 0.387], ["Ga", 0.6667, 0.8333, 0.387], ["Ga", 0.5, 0.0, 0.387], ["Ga", 0.6667, 0.3333, 0.387], ["Ga", 0.8333, 0.6667, 0.387], ["Ga", 0.8333, 0.1667, 0.387], ["N", 0.1667, 0.6667, 0.373], ["N", 0.3333, 1.0, 0.373], ["N", 0.1667, 0.1667, 0.373], ["N", 0.3333, 0.5, 0.373], ["N", 0.5, 0.8333, 0.373], ["N", 0.5, 0.3333, 0.373], ["N", 0.6667, 0.6667, 0.373], ["N", 0.8333, 1.0, 0.373], ["N", 0.6667, 0.1667, 0.373], ["N", 0.8333, 0.5, 0.373], ["N", 0.0, 0.8333, 0.373], ["N", 1.0, 0.3333, 0.373], ["H", 0.3333, 1.0, 0.3507], ["H", 0.1667, 0.1667, 0.3507], ["H", 0.3333, 0.5, 0.3507], ["H", 0.5, 0.8333, 0.3507], ["H", 0.6667, 0.6667, 0.3507], ["H", 0.6667, 0.1667, 0.3507], ["H", 0.8333, 0.5, 0.3507], ["H", 0.0, 0.8333, 0.3507], ["H", 1.0, 0.3333, 0.3507], ["Ga", 0.0004, 0.4962, 0.0034], ["Ga", 0.151, 0.8241, 0.9954], ["Ga", 0.0041, 0.0005, 0.9999], ["Ga", 0.1637, 0.3276, 0.001], ["Ga", 0.3291, 0.665, 1.0], ["Ga", 0.3305, 0.1661, 0.0019], ["Ga", 0.4957, 0.5003, 0.0021], ["Ga", 0.6634, 0.8356, 0.997], ["Ga", 0.4946, 0.9984, 0.9942], ["Ga", 0.6654, 0.3342, 0.0038], ["Ga", 0.8302, 0.6731, 0.0002], ["Ga", 0.8289, 0.1638, 0.0009], ["N", 0.1646, 0.6663, 0.0143], ["N", 0.3271, 0.9938, 0.0108], ["N", 0.1661, 0.1654, 0.0158], ["N", 0.3296, 0.4992, 0.0149], ["N", 0.4974, 0.8354, 0.0124], ["N", 0.498, 0.3345, 0.0156], ["N", 0.6621, 0.6691, 0.0134], ["N", 0.8329, 0.9965, 0.0133], ["N", 0.6585, 0.1626, 0.0136], ["N", 0.8351, 0.5049, 0.0141], ["N", 0.9957, 0.832, 0.0146], ["N", 0.9967, 0.3288, 0.0155], ["Ga", 0.1674, 0.668, 0.0567], ["Ga", 0.3328, 0.9976, 0.055], ["Ga", 0.1662, 0.1663, 0.0576], ["Ga", 0.3324, 0.5002, 0.0572], ["Ga", 0.5002, 0.8345, 0.0556], ["Ga", 0.4991, 0.3334, 0.0578], ["Ga", 0.6665, 0.6682, 0.0565], ["Ga", 0.8335, 0.9986, 0.0561], ["Ga", 0.6646, 0.1644, 0.0565], ["Ga", 0.8343, 0.5019, 0.0573], ["Ga", 0.0005, 0.8336, 0.0566], ["Ga", 0.9998, 0.3322, 0.0576], ["N", 0.0, 0.5, 0.0709], ["N", 0.1667, 0.8333, 0.0709], ["N", 0.0, 0.0, 0.0709], ["N", 0.1667, 0.3333, 0.0709], ["N", 0.3333, 0.6667, 0.0709], ["N", 0.3333, 0.1667, 0.0709], ["N", 0.5, 0.5, 0.0709], ["N", 0.6667, 0.8333, 0.0709], ["N", 0.5, 0.0, 0.0709], ["N", 0.6667, 0.3333, 0.0709], ["N", 0.8333, 0.6667, 0.0709], ["N", 0.8333, 0.1667, 0.0709], ["Ga", 0.0, 0.5, 0.1138], ["Ga", 0.1667, 0.8333, 0.1138], ["Ga", 0.0, 0.0, 0.1138], ["Ga", 0.1667, 0.3333, 0.1138], ["Ga", 0.3333, 0.6667, 0.1138], ["Ga", 0.3333, 0.1667, 0.1138], ["Ga", 0.5, 0.5, 0.1138], ["Ga", 0.6667, 0.8333, 0.1138], ["Ga", 0.5, 0.0, 0.1138], ["Ga", 0.6667, 0.3333, 0.1138], ["Ga", 0.8333, 0.6667, 0.1138], ["Ga", 0.8333, 0.1667, 0.1138], ["N", 0.1667, 0.6667, 0.1278], ["N", 0.3333, 1.0, 0.1278], ["N", 0.1667, 0.1667, 0.1278], ["N", 0.3333, 0.5, 0.1278], ["N", 0.5, 0.8333, 0.1278], ["N", 0.5, 0.3333, 0.1278], ["N", 0.6667, 0.6667, 0.1278], ["N", 0.8333, 1.0, 0.1278], ["N", 0.6667, 0.1667, 0.1278], ["N", 0.8333, 0.5, 0.1278], ["N", 0.0, 0.8333, 0.1278], ["N", 1.0, 0.3333, 0.1278], ["Ga", 0.1667, 0.6667, 0.1707], ["Ga", 0.3333, 1.0, 0.1707], ["Ga", 0.1667, 0.1667, 0.1707], ["Ga", 0.3333, 0.5, 0.1707], ["Ga", 0.5, 0.8333, 0.1707], ["Ga", 0.5, 0.3333, 0.1707], ["Ga", 0.6667, 0.6667, 0.1707], ["Ga", 0.8333, 1.0, 0.1707], ["Ga", 0.6667, 0.1667, 0.1707], ["Ga", 0.8333, 0.5, 0.1707], ["Ga", 0.0, 0.8333, 0.1707], ["Ga", 1.0, 0.3333, 0.1707], ["N", 0.0, 0.5, 0.1847], ["N", 0.1667, 0.8333, 0.1847], ["N", 0.0, 0.0, 0.1847], ["N", 0.1667, 0.3333, 0.1847], ["N", 0.3333, 0.6667, 0.1847], ["N", 0.3333, 0.1667, 0.1847], ["N", 0.5, 0.5, 0.1847], ["N", 0.6667, 0.8333, 0.1847], ["N", 0.5, 0.0, 0.1847], ["N", 0.6667, 0.3333, 0.1847], ["N", 0.8333, 0.6667, 0.1847], ["N", 0.8333, 0.1667, 0.1847], ["Ga", 0.0, 0.5, 0.2276], ["Ga", 0.1667, 0.8333, 0.2276], ["Ga", 0.0, 0.0, 0.2276], ["Ga", 0.1667, 0.3333, 0.2276], ["Ga", 0.3333, 0.6667, 0.2276], ["Ga", 0.3333, 0.1667, 0.2276], ["Ga", 0.5, 0.5, 0.2276], ["Ga", 0.6667, 0.8333, 0.2276], ["Ga", 0.5, 0.0, 0.2276], ["Ga", 0.6667, 0.3333, 0.2276], ["Ga", 0.8333, 0.6667, 0.2276], ["Ga", 0.8333, 0.1667, 0.2276], ["N", 0.1667, 0.6667, 0.2416], ["N", 0.3333, 1.0, 0.2416], ["N", 0.1667, 0.1667, 0.2416], ["N", 0.3333, 0.5, 0.2416], ["N", 0.5, 0.8333, 0.2416], ["N", 0.5, 0.3333, 0.2416], ["N", 0.6667, 0.6667, 0.2416], ["N", 0.8333, 1.0, 0.2416], ["N", 0.6667, 0.1667, 0.2416], ["N", 0.8333, 0.5, 0.2416], ["N", 0.0, 0.8333, 0.2416], ["N", 1.0, 0.3333, 0.2416], ["H", 0.3333, 1.0, 0.2639], ["H", 0.1667, 0.1667, 0.2639], ["H", 0.3333, 0.5, 0.2639], ["H", 0.5, 0.8333, 0.2639], ["H", 0.6667, 0.6667, 0.2639], ["H", 0.6667, 0.1667, 0.2639], ["H", 0.8333, 0.5, 0.2639], ["H", 0.0, 0.8333, 0.2639], ["H", 1.0, 0.3333, 0.2639], ["O", 0.961, 0.7879, 0.815], ["Al", 0.5283, 0.8215, 0.6768], ["Al", 0.3068, 0.9378, 0.855], ["Al", 0.9262, 0.1775, 0.6845], ["O", 0.3565, 0.2127, 0.9619], ["O", 0.2976, 0.9772, 0.709], ["Si", 0.6931, 0.0236, 0.9434], ["Al", 0.0286, 0.7737, 0.8522], ["Al", 0.4573, 0.3509, 0.6745], ["O", 0.18, 0.1289, 0.7069], ["O", 0.1585, 0.9649, 0.8567], ["O", 0.6973, 0.5989, 0.8036], ["O", 0.838, 0.6992, 0.652], ["Si", 0.7922, 0.7501, 0.8177], ["Al", 0.0616, 0.8736, 0.9303], ["Al", 0.3475, 0.412, 0.8348], ["Al", 0.652, 0.3402, 0.7304], ["O", 0.5167, 0.2695, 0.9158], ["N", 0.6541, 0.8471, 0.954], ["Al", 0.3617, 0.6018, 0.8829], ["Al", 0.9961, 0.304, 0.9458], ["O", 0.2, 0.6042, 0.7029], ["Al", 0.8068, 0.0355, 0.7777], ["N", 0.8213, 0.9125, 0.8032], ["O", 0.4756, 0.7215, 0.7095], ["O", 0.2235, 0.271, 0.8565], ["N", 0.0935, 0.7595, 0.9568], ["O", 0.6711, 0.3829, 0.9643], ["Al", 0.5094, 0.5835, 0.7167], ["Al", 0.8155, 0.3867, 0.8404], ["N", 0.9401, 0.5636, 0.8567], ["Al", 0.6125, 0.4182, 0.8029], ["Al", 0.3335, 0.0065, 0.6705], ["Al", 0.5237, 0.9202, 0.8136], ["N", 0.9865, 0.2798, 0.9056], ["Al", 0.4649, 0.7937, 0.939], ["Al", 0.3289, 0.9745, 0.7493], ["N", 0.3339, 0.1768, 0.6564], ["N", 0.2407, 0.2604, 0.7577], ["O", 0.6418, 0.0457, 0.7864], ["N", 0.1609, 0.3164, 0.9596], ["O", 0.1217, 0.5726, 0.8032], ["O", 0.6325, 0.17, 0.7392], ["O", 0.406, 0.7458, 0.8083], ["Al", 0.1957, 0.4342, 0.6883], ["N", 0.248, 0.4423, 0.8069], ["O", 0.127, 0.1642, 0.9076], ["Al", 0.4179, 0.0706, 0.9181], ["O", 0.9717, 0.5268, 0.6597], ["O", 0.8274, 0.2715, 0.6919], ["O", 0.4844, 0.4747, 0.7464], ["Al", 0.9923, 0.9167, 0.7821], ["Al", 0.7859, 0.944, 0.8433], ["Al", 0.0541, 0.3712, 0.8026], ["Al", 0.3303, 0.6938, 0.7309], ["N", 0.6946, 0.6795, 0.7036], ["N", 0.3093, 0.5766, 0.7592], ["Al", 0.8144, 0.2456, 0.9001], ["O", 0.6533, 0.3733, 0.7676], ["Si", 0.2824, 0.6055, 0.794], ["Al", 0.6083, 0.1951, 0.7804], ["N", 0.4566, 0.0314, 0.881], ["Al", 0.0088, 0.8221, 0.6654], ["N", 0.8277, 0.1632, 0.96], ["Al", 0.8381, 0.5161, 0.9502], ["N", 0.6355, 0.7807, 0.6533], ["O", 0.1979, 0.504, 0.8647], ["O", 0.6479, 0.6165, 0.9094], ["O", 0.0368, 0.9839, 0.652], ["O", 0.1268, 0.0789, 0.8073], ["O", 0.7177, 0.2695, 0.8721], ["Al", 0.7451, 0.7564, 0.933], ["O", 0.9873, 0.4709, 0.961], ["O", 0.3727, 0.7603, 0.6557], ["N", 0.7288, 0.0491, 0.9066], ["O", 0.5954, 0.9898, 0.6944], ["O", 0.9598, 0.0341, 0.7537], ["O", 0.4573, 0.5563, 0.8577], ["Al", 0.5127, 0.3552, 0.9485], ["O", 0.4972, 0.0525, 0.6522], ["N", 0.8237, 0.4559, 0.9125], ["O", 0.9019, 0.9038, 0.9191], ["O", 0.9999, 0.7524, 0.8958], ["Al", 0.1152, 0.0924, 0.8461], ["O", 0.498, 0.2952, 0.7084], ["O", 0.4261, 0.0031, 0.8247], ["O", 0.7046, 0.9384, 0.7455], ["Al", 0.6309, 0.61, 0.8709], ["O", 0.2399, 0.0157, 0.9237], ["Al", 0.1455, 0.6373, 0.9448], ["O", 0.4186, 0.1224, 0.7727], ["Al", 0.1915, 0.1504, 0.942], ["O", 0.996, 0.8101, 0.7033], ["Al", 0.1591, 0.1413, 0.6696], ["Al", 0.8255, 0.9016, 0.7281], ["Al", 0.1587, 0.3314, 0.8881], ["Al", 0.1295, 0.9625, 0.7216], ["O", 0.8839, 0.015, 0.698], ["Al", 0.3157, 0.4796, 0.9468], ["Al", 0.0637, 0.2175, 0.7466], ["O", 0.6324, 0.4554, 0.8616], ["Si", 0.6859, 0.6729, 0.6669], ["Al", 0.1874, 0.6633, 0.6675], ["N", 0.7569, 0.7683, 0.8528], ["N", 0.8028, 0.4874, 0.7105], ["Si", 0.966, 0.5876, 0.894], ["O", 0.6999, 0.3244, 0.6568], ["N", 0.5141, 0.9913, 0.9497], ["O", 0.0933, 0.2522, 0.6596], ["N", 0.1744, 0.8283, 0.6564], ["Al", 0.3494, 0.307, 0.7252], ["O", 0.9538, 0.3556, 0.8326], ["O", 0.7995, 0.1208, 0.6517], ["Al", 0.8374, 0.6638, 0.7216], ["O", 0.1865, 0.5058, 0.6512], ["Al", 0.3524, 0.4349, 0.7742], ["O", 0.1902, 0.7588, 0.8498], ["O", 0.9492, 0.0578, 0.8616], ["N", 0.3605, 0.4277, 0.6942], ["O", 0.0681, 0.0042, 0.9624], ["N", 0.1588, 0.9519, 0.7602], ["O", 0.474, 0.487, 0.9603], ["Al", 0.9363, 0.0698, 0.9018], ["Al", 0.6683, 0.1412, 0.6701], ["N", 0.6422, 0.9856, 0.8459], ["O", 0.9585, 0.2366, 0.7763], ["Al", 0.6567, 0.381, 0.8919], ["Si", 0.8374, 0.4206, 0.681], ["O", 0.104, 0.595, 0.9085], ["O", 0.0614, 0.2994, 0.7122], ["O", 0.3082, 0.4597, 0.9089], ["O", 0.4315, 0.3672, 0.8056], ["Al", 0.2599, 0.1319, 0.7806], ["Al", 0.1065, 0.5703, 0.8441], ["Al", 0.5799, 0.1307, 0.8471], ["N", 0.654, 0.2809, 0.8183], ["Al", 0.5918, 0.9948, 0.7336], ["O", 0.8615, 0.7808, 0.7506], ["O", 0.8078, 0.6632, 0.9586], ["N", 0.4585, 0.7686, 0.8999], ["Al", 0.5644, 0.938, 0.8835], ["N", 0.3121, 0.6437, 0.9576], ["O", 0.4095, 0.8738, 0.7443], ["O", 0.5765, 0.505, 0.6531]]}, "definitions": "The barrier for holes is the channel's valence edge less the insulator's, and that for electrons is the insulator's conduction edge less the channel's. By our own rule, the glass's valence edge passes over one filled level for every 20 anions, which in oxides usually puts it 0.2 to 0.7 eV under the highest, and with nitrogen can put it further. Its conduction edge passes over up to as many empty levels that are spread over fewer than ten atoms.", "run_times": ["r²SCAN and HSE06 on the channel's crystal (4 atoms): 11 s on 16 vCPUs (Intel Xeon).", "melt, quench and vibrations of the glass with PET-MAD, 6 runs (129 atoms): 1,399 to 3,285 s each on 4 vCPUs (AMD EPYC, Intel Xeon).", "r²SCAN relaxation of the glass in the DFT code, 6 runs (129 atoms): 130 to 382 s each on 16 vCPUs (Intel Xeon).", "levels of the glass in the DFT code, once with HSE06 and twice with dielectric-dependent PBE0, 6 runs (129 atoms): 133 to 316 s each on 16 vCPUs (AMD EPYC, Intel Xeon).", "melt and quench of the insulator on the channel with PET-MAD, 10 runs (312 atoms): 1,296 to 5,108 s each on 16 vCPUs (AMD EPYC, Intel Xeon).", "r²SCAN relaxation of the stack in the DFT code, 10 runs (402 atoms): 342 to 895 s each on 16 vCPUs (AMD EPYC, Intel Xeon)."]}